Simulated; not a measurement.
{"material": "amorphous In₄₂Zn₃₃Sn₂₅ oxide", "nominal_atomic_percent": {"In": 17.07, "O": 59.35, "Sn": 10.16, "Zn": 13.41}, "how_its_cells_were_made": "The learned potential PET-MAD-S 1.6 cooled 6 melts of about 98 atoms (starting temperature 3300 to 3800 K) at 73 to 250 K/ps, with its pressure corrected to DFT's, to 45% of their starting temperature, and then to 300 K in a few ps. VASP, in r²SCAN+rVV10 without spin, then relaxed each glass's atoms and volume at 0 K. Springs kept the hot anions from pairing. So fast a quench leaves more disorder than a real glass has, and the composition may really crystallise or unmix.", "cell": "Number 2 of 6. One cell's values scatter about the glass's.", "atoms_in_the_cell": {"In": 18, "O": 61, "Sn": 10, "Zn": 14}, "structure": {"method": "A learned potential's quench, last relaxed in r²SCAN+rVV10 by our DFT code.", "cubic_cell_side_angstrom": 10.968, "positions_angstrom": {"In": [[6.02, 0.3, 1.91], [10.68, 8.16, 4.21], [10.1, 1.87, 5.71], [5.21, 4.06, 3.06], [0.85, 3.05, 2.64], [1.66, 5.62, 9.8], [3.05, 8.76, 9.15], [0.94, 7.32, 6.92], [0.34, 10.21, 7.6], [5.95, 1.44, 5.17], [3.35, 3.21, 0.38], [8.03, 0.78, 7.66], [9.17, 0.28, 10.61], [10.81, 8.25, 10.7], [8.58, 2.43, 2.59], [7.07, 8.89, 9.84], [4.68, 6.51, 0.76], [5.91, 8.92, 6.75]], "O": [[7.0, 8.26, 5.02], [10.04, 7.01, 5.83], [5.15, 9.57, 8.6], [7.31, 0.91, 3.55], [0.96, 7.41, 2.7], [7.84, 4.6, 10.54], [8.04, 5.33, 5.02], [2.96, 4.42, 6.72], [0.5, 4.92, 3.72], [6.62, 1.44, 9.1], [4.37, 10.21, 2.89], [10.04, 3.8, 1.7], [3.83, 0.35, 5.44], [2.24, 4.55, 1.76], [2.47, 10.15, 7.59], [6.2, 7.03, 10.34], [3.04, 7.39, 7.55], [7.81, 1.59, 0.79], [7.22, 3.92, 2.8], [4.38, 8.22, 5.33], [4.94, 4.46, 1.03], [2.06, 6.65, 5.17], [1.23, 9.39, 0.75], [2.4, 1.56, 1.77], [3.25, 10.54, 10.38], [4.03, 5.28, 4.21], [10.91, 6.21, 0.1], [9.74, 0.03, 6.53], [3.03, 7.13, 10.53], [4.02, 1.74, 8.37], [1.81, 2.11, 10.35], [6.76, 10.74, 6.17], [8.05, 2.22, 6.07], [7.25, 7.64, 7.91], [10.62, 3.82, 6.21], [0.0, 3.99, 9.59], [10.65, 0.76, 1.12], [0.67, 5.73, 8.02], [10.27, 1.82, 3.66], [9.21, 6.93, 2.82], [0.87, 9.1, 5.76], [5.5, 3.17, 6.23], [6.04, 6.65, 2.53], [0.68, 8.47, 8.82], [1.96, 2.38, 4.35], [3.62, 7.5, 2.48], [0.26, 0.13, 9.55], [3.22, 4.3, 9.55], [9.52, 9.7, 3.51], [1.66, 10.4, 3.44], [6.06, 10.3, 0.05], [6.85, 9.38, 2.6], [5.33, 5.65, 7.29], [5.83, 4.04, 9.2], [8.21, 5.07, 7.69], [4.83, 1.99, 3.33], [8.95, 9.02, 0.26], [8.43, 10.16, 8.96], [9.29, 1.92, 9.1], [1.04, 1.74, 7.18], [5.06, 1.87, 0.26]], "Sn": [[0.32, 2.14, 9.02], [4.95, 0.41, 9.67], [2.29, 5.97, 3.29], [3.79, 6.21, 6.11], [1.55, 0.33, 0.27], [5.38, 8.32, 3.48], [6.78, 5.8, 8.86], [6.78, 2.89, 10.54], [4.38, 3.68, 7.9], [3.11, 0.85, 3.6]], "Zn": [[9.99, 5.19, 4.97], [1.56, 3.5, 5.88], [7.68, 5.8, 3.15], [7.84, 10.1, 4.46], [7.29, 4.01, 6.23], [2.9, 0.97, 7.05], [8.5, 8.57, 2.08], [2.82, 9.46, 5.72], [10.83, 0.02, 2.93], [9.68, 4.48, 10.9], [10.6, 5.84, 2.04], [8.1, 6.94, 6.18], [2.29, 8.91, 2.28], [10.05, 4.74, 7.93]]}}, "density": {"method": "The volume that VASP's r²SCAN+rVV10 gave after the learned potential's quench.", "known_error": "It was 4% from the measured density (root mean square) in 45 oxide glasses and dense films.", "g_per_cm3": 6.47}, "thermal_conductivity": {"method": "Calculated by the harmonic theory of Allen and Feldman, in r²SCAN+rVV10 without spin, by our plane-wave PAW DFT code. That relaxed the cell's atoms again at its volume, to 0.003 eV/Å, and found its force constants by perturbation theory, at 500 eV and Γ. They were interpolated to 4×4×4 wavevectors, with the long-ranged forces of the Born charges. A mode's diffusivity sums its couplings to the others by the heat flux, and we gave that sum's delta function a Gaussian's standard deviation of 0.94 meV, which is four spacings of the lower half of the modes. The modes have Bose–Einstein statistics, and the structure is frozen at every temperature. Anharmonicity, the long free paths of sound waves, any electrons' heat and a film's interfaces are left out.", "known_error": "It usually reads low, and it failed its check on films. For about 55 bulk oxide glasses at room temperature, it gave a median 0.8 of the measured value, and 0.65 to 1.1 for eight in ten. About a quarter of those were measured as diffusivities, which we multiplied by our own heat capacities. For 19 oxide and nitride films the median was 0.8 too, but that range was 0.5 to 1.6, and it predicted the changes between one laboratory's films no better than assuming none. In–Zn and In–Ga–Zn oxides read 0.45 to 0.75, and no oxide of Hf or Zr could be checked. Other temperatures are nearly unchecked, and the cold values can be much lower still, as Si₃N₄'s was at 100 K.", "at_300_k_w_per_m_k": 0.808, "along_x_y_and_z_at_300_k_w_per_m_k": [0.813, 0.835, 0.776], "by_temperature_w_per_m_k": {"100 K": 0.465, "150 K": 0.605, "200 K": 0.699, "250 K": 0.764, "300 K": 0.808, "400 K": 0.86, "500 K": 0.889, "600 K": 0.906}}, "dielectric_response": {"method": "Perturbation theory in r²SCAN+rVV10 by our DFT code, on a shifted 2×2×2 mesh, with the ions' part from the harmonic modes at Γ. One soft mode can dominate that part in a cell.", "known_error": "These weren't themselves checked against measurements. In 356 oxide cells both constants were a median 2% above those of a method in VASP, whose static constant erred by about 25% against measured oxides. That one was 1.6 to 1.8 times too high for five of nine films with much La or Zr, and only 0.4 to 0.6 of the four highest measured constants, those of Nb₂O₅, SrTa₂O₆, LaLuO₃ and a bismuth borate.", "electronic_dielectric_constant": 4.46, "static_dielectric_constant": 16.8, "mean_born_charges_e": {"In": 3.26, "O": -2.12, "Sn": 4.01, "Zn": 2.16}}, "notes_on_the_results": {"remarks": ["2 of the 6 melts showed Bragg peaks at first, and ended amorphous only when cooled again, faster."]}, "run_times": ["r²SCAN+rVV10 relaxation, perturbation theory with a field and Allen–Feldman sums in our DFT code (103 atoms): 762 s on 16 vCPUs (AMD EPYC)."]}